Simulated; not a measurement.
{"formula": "Ir5Sn7", "space_group": "I4mm", "property": "Bader charges", "method": {"name": "r²SCAN, with Bader's analysis of the density", "program": "our DFT code", "known_error": "In our tests on over 100 crystals, our DFT code's and VASP's mean charges of an element differed by 0.01 e in the median, and by about 0.3 e at most, in perchlorates, where our DFT code's match a calculation with all the electrons."}, "notes": ["Sites are numbered by element in the order of the structure's list, and are given only where an element's atoms differ by 0.05 e or more.", "A Bader charge is not an oxidation state: in a salt it's usually smaller, and in an alloy it also counts how the atoms share the space.", "Our own script averages the atoms' charges, and gives any maximum of the density on a bond between two like atoms of a non-metal or metalloid to those atoms.", "Electrons between the atoms, as in an electride, count as an atom's unless the density has a maximum there.", "The values leave out spin–orbit coupling."], "values": {"mean_charges_e": {"Ir": -1.08, "Sn": 0.77}, "charges_of_unlike_sites_e": {"Ir1": -1.01, "Ir2": -1.1, "Sn1": 0.7, "Sn2": 0.79, "Sn3": 0.78}, "mean_basin_volumes_Å3": {"Ir": 21.6, "Sn": 18.8}}, "structure": {"cell": {"a": 8.577, "c": 6.503}, "sites": [["Ir", "2a", 0, 0, 0], ["Ir", "8d", 0.2448, 0, 0.3243], ["Sn", "2a", 0, 0, 0.5998], ["Sn", "4b", 0, 0.5, 0.085], ["Sn", "8c", 0.2149, 0.2149, 0.9937]], "relaxed_in": "r²SCAN", "starting_structure": "a calculated one from the Materials Project"}, "ground_state": {"method": "r²SCAN", "program": "our DFT code", "energy_above_hull_meV_per_atom": 3, "magnetic_order": "none"}, "run_times": {"this_property": ["Our DFT code, r²SCAN single point with Bader charges (12 atoms, 360 k-points): 39 s on 4 vCPUs (AMD EPYC)."]}}